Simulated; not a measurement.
{"formula": "PbCo2(HPO4)(PO4)(OH)·H2O", "space_group": "P2_1/m", "property": "electronic permittivity and Born charges", "method": {"name": "HSE06 perturbation theory, with the ions held, on the structure from r²SCAN+U (U = 2.3 eV on Co), in its magnetic order and averaged over that order's domains", "program": "dft", "known_error": "In our tests of HSE06 on 15 magnetic insulators, beside four in which it gave no value or didn't finish, the electronic permittivity was typically 6% from the measured one, and no crystal's mean error was much over 10%, except in two compounds of Eu, whose values were 20 and 51% too high, but no tested crystal was molecular or hydrogen-bonded."}, "notes": ["The indices and the reflectance, at normal incidence, hold well below the gap and above the vibrations, and the polarisability is by Clausius and Mossotti's relation. A single permittivity is a mean over directions, and the single index and the reflectance follow from the mean electronic permittivity. The principal indices are listed lowest first, and the birefringence is their spread.", "Tensors have x along a and y in the plane of a and b, and a Born tensor is that of the atom at its site's listed position, with a row for each direction of the field. An element's sites are numbered in the structure's order.", "The values leave out spin–orbit coupling.", "The remaining notes are on the crystal's structure and ground state.", "In our tests on oxides, the gap in r²SCAN with a U missed measured ones by 0.5 eV on average, and was about as often too wide as too narrow.", "r²SCAN+U can choose the wrong magnetic order, or give one to a crystal that really has none."], "caution": "Some of these results are doubtful; see the notes after them.", "structure": {"cell": {"a": 7.45, "b": 6.302, "c": 8.927, "beta": 114.03}, "sites": [["Pb", "2e", 0.4905, 0.25, 0.2651], ["Co", "2a", 0, 0, 0], ["Co", "2c", 0, 0, 0.5], ["H", "2e", 0.0521, 0.25, 0.2849], ["H", "2e", 0.2531, 0.25, 0.4623], ["H", "2e", 0.589, 0.25, 0.8825], ["H", "2e", 0.8075, 0.25, 0.1087], ["P", "2e", 0.2741, 0.25, 0.8248], ["P", "2e", 0.7106, 0.25, 0.6614], ["O", "2e", 0.1078, 0.25, 0.4123], ["O", "2e", 0.1793, 0.25, 0.9485], ["O", "2e", 0.4961, 0.25, 0.5347], ["O", "2e", 0.5052, 0.25, 0.9424], ["O", "2e", 0.842, 0.25, 0.5634], ["O", "2e", 0.9361, 0.25, 0.1075], ["O", "4f", 0.2341, 0.0472, 0.7229], ["O", "4f", 0.2509, 0.5525, 0.2265]], "relaxed_in": "r²SCAN+U (U = 2.3 eV on Co)", "starting_structure": "a measured one from the Crystallography Open Database"}, "values": {"electronic_permittivity": 3.19, "refractive_index": 1.78, "principal_refractive_indices": [1.763, 1.785, 1.806], "birefringence": 0.043, "reflectance_below_the_gap": 0.079, "electronic_polarisability_Å3_per_formula_unit": 19.3, "electronic_permittivity_tensor": [[3.11, 0, 0.02], [0, 3.18, 0], [0.02, 0, 3.26]], "born_charges_e": [{"site": "Pb", "mean": 3.23, "tensor": [[3.02, 0, 0.02], [0, 3.3, 0], [-0.13, 0, 3.36]]}, {"site": "Co1", "mean": 2.3, "tensor": [[2.13, 0.02, 0.2], [-0.18, 2.33, -0.02], [0.13, -0.07, 2.45]]}, {"site": "Co2", "mean": 2.27, "tensor": [[2.31, -0.12, 0.07], [0.09, 2.21, 0.28], [0.08, 0.16, 2.3]]}, {"site": "H1", "mean": 0.92, "tensor": [[0.31, 0, 0.02], [0, 0.39, 0], [0.2, 0, 2.05]]}, {"site": "H2", "mean": 0.7, "tensor": [[1.27, 0, 0.45], [0, 0.36, 0], [0.32, 0, 0.47]]}, {"site": "H3", "mean": 0.59, "tensor": [[0.82, 0, -0.16], [0, 0.55, 0], [-0.13, 0, 0.42]]}, {"site": "H4", "mean": 0.44, "tensor": [[0.5, 0, 0.07], [0, 0.38, 0], [0.02, 0, 0.45]]}, {"site": "P1", "mean": 3.69, "tensor": [[3.33, 0, -0.43], [0, 3.83, 0], [-0.5, 0, 3.91]]}, {"site": "P2", "mean": 3.66, "tensor": [[3.13, 0, -0.66], [0, 3.86, 0], [0.17, 0, 4.0]]}, {"site": "O1", "mean": -1.44, "tensor": [[-1.34, 0, -0.09], [0, -1.18, 0], [-0.02, 0, -1.79]]}, {"site": "O2", "mean": -1.89, "tensor": [[-2.07, 0, 0.58], [0, -1.39, 0], [0.63, 0, -2.2]]}, {"site": "O3", "mean": -1.92, "tensor": [[-1.94, 0, -0.29], [0, -1.06, 0], [-0.48, 0, -2.77]]}, {"site": "O4", "mean": -1.48, "tensor": [[-1.96, 0, -0.28], [0, -0.94, 0], [-0.23, 0, -1.53]]}, {"site": "O5", "mean": -1.91, "tensor": [[-2.52, 0, 0.51], [0, -1.44, 0], [0.46, 0, -1.76]]}, {"site": "O6", "mean": -1.48, "tensor": [[-1.06, 0, 0.1], [0, -1.5, 0], [0.02, 0, -1.87]]}, {"site": "O7", "mean": -1.86, "tensor": [[-1.47, 0.3, -0.07], [0.34, -2.27, -0.62], [-0.06, -0.63, -1.82]]}, {"site": "O8", "mean": -1.99, "tensor": [[-1.49, 0.43, 0.02], [0.46, -2.57, -0.63], [-0.2, -0.57, -1.92]]}]}, "ground_state": {"method": "r²SCAN+U", "program": "dft", "energy_above_hull_meV_per_atom": 0, "magnetic_order": "ferrimagnetic", "kind_of_order_is_decided_in_this_method": false}, "notes_on_the_results": {"notes": ["The structure's stability wasn't tested in HSE06. In r²SCAN+U a vibration at Γ is imaginary, at 237i cm⁻¹.", "The remaining notes are on the crystal's structure and ground state.", "The magnetic order is undecided, since the lowest states are too close to rank with confidence."]}, "run_times": {"this_property": ["HSE06 single point (38 atoms, 8 k-points, spin-polarised): 10 min on 16 vCPUs (Intel Xeon).", "HSE06 DFPT permittivity and Born charges with their ground state (38 atoms, 8 k-points, further k-points of its own for the field's response, spin-polarised): 12 min on 32 vCPUs (Intel Xeon).", "Together these used 9.2 vCPU-hours."]}}